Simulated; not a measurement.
{"formula": "LaAm3N4", "space_group": "Cmmm", "property": "relaxed structure and formation energy", "method": {"name": "r²SCAN", "program": "dft", "known_error": "On compounds of Pa to Cm in our tests, with or without rVV10, it missed over 50 measured formation enthalpies by 0.07 to 0.08 eV per atom and 147 volumes by 2.2% on average."}, "notes": ["DFT took every step of the relaxation. No distortion of lower symmetry was looked for, except any that an order of spins or orbitals brings, so the crystal may be unstable against one.", "The values with spin–orbit coupling rest on a further run, with no atom moved and the spins started along c. All the others leave it out. With Pa to Cm we haven't tested the coupling's effect on the formation energy against measurement, and it can differ much between functionals and between programs.", "The hull is built from a list of measured and predicted phases of these elements, in the same method. Most of those were relaxed by a learned potential and then loosely by DFT, which in a few left the potential's cell as it was.", "In our tests the cohesive energies of Th to Cm missed by up to 1 eV per atom.", "The density takes Am's mass number as 243.", "The states at the Fermi level are averaged over about 0.1 eV.", "A label such as Am1 counts that element's sites, in the structure's order.", "Our list of phases has no other structure of this formula, so none was compared.", "Nearly all the compounds of Am from which the hull is built are copies of like elements' compounds, so a missing competing phase is likelier than usual.", "A partly filled 5f shell has several states in r²SCAN, and a calculation can end in one that is up to 0.1 eV per atom above the lowest, with another gap and another ranking of the magnetic orders. In our tests, r²SCAN's volumes for metals with moments on americium ran from 4 to 15% too large. In our tests against measurement, r²SCAN bound trivalent americium too weakly, by about 0.8 eV for each Am atom, and tetravalent by 0.4. So it can make americium divalent where it really isn't.", "The moments on americium are the spins alone, without the orbital moment. In trivalent americium, the usual kind, the orbital moment cancels the spin, so americium may really have no moment.", "Americium has no stable isotope, so this crystal is radioactive.", "DFT can miss strong correlation in the 5f bands of americium, so the real states at the Fermi level may be quite different.", "r²SCAN can give a metal moments that are too large, or that the real one lacks, and can choose the wrong order."], "caution": "Some of these results are doubtful; see the notes after them.", "structure": {"cell": {"a": 7.168, "b": 10.149, "c": 3.58}, "sites": [["La", "2a", 0, 0, 0], ["Am", "2b", 0.5, 0, 0], ["Am", "4f", 0.25, 0.25, 0.5], ["N", "4h", 0.2655, 0, 0.5], ["N", "4i", 0, 0.2584, 0]], "relaxed_in": "r²SCAN", "before_relaxation": {"source": "a guess, made by putting other elements into another crystal's structure, with its cell estimated from like compounds, by learned potentials and a fit to DFT's volumes", "space_group": "Cmmm", "cell": {"a": 7.136, "b": 10.085, "c": 3.567}, "sites": [["La", "2a", 0, 0, 0], ["Am", "2b", 0.5, 0, 0], ["Am", "4f", 0.25, 0.25, 0.5], ["N", "4h", 0.2528, 0, 0.5], ["N", "4i", 0, 0.2512, 0]]}}, "values": {"formation_energy_eV_per_atom": -1.332, "energy_above_hull_meV_per_atom": 25, "cohesive_energy_eV_per_atom": 5.08, "band_gap_eV": 0.0, "states_at_fermi_level_per_eV_per_atom": 0.58, "unenhanced_sommerfeld_coefficient_mJ_per_K2_per_mol_of_atoms": 1.37, "density_g_per_cm3": 11.78, "volume_Å3_per_atom": 16.28, "magnetic_order": "ferromagnetic", "kind_of_order_is_decided_in_this_method": true, "net_moment_μB_per_formula_unit": 18.0, "formation_energy_with_spin_orbit_eV_per_atom": -1.413, "band_gap_with_spin_orbit_eV": 0.0, "states_at_fermi_level_with_spin_orbit_per_eV_per_atom": 0.97, "dimensions_of_bonding": 3, "is_polar": false, "nearest_neighbours_Å": {"Am–N": 2.45, "La–N": 2.61}, "neighbours": {"La": "6 N (4 at 2.61 and 2 at 2.62 Å), 2 La at 3.58 Å and 10 Am (2 at 3.58 and 8 at 3.59 Å) [LaN₆ octahedron, angles 86 to 94°]", "Am1": "6 N (2 at 2.45 and 4 at 2.46 Å), 10 Am (2 at 3.58 and 8 at 3.59 Å) and 2 La at 3.58 Å [AmN₆ octahedron, angles 86 to 94°]", "Am2": "6 N (4 at 2.53 and 2 at 2.54 Å), 8 Am (4 at 3.58 and 4 at 3.59 Å) and 4 La at 3.59 Å [AmN₆ octahedron, angles 86 to 94°]", "N1": "4 Am (2 at 2.46 and 2 at 2.54 Å) and 2 La at 2.61 Å", "N2": "5 Am (1 at 2.45 and 4 at 2.53 Å) and 1 La at 2.62 Å"}, "lowest_mixture_of_other_formulas": [{"formula": "AmN", "space_group": "Fm-3m", "share_of_atoms": 0.75, "formation_energy_eV_per_atom": -1.298, "structure_is_by_analogy": true}, {"formula": "LaN", "space_group": "I4mm", "share_of_atoms": 0.25, "formation_energy_eV_per_atom": -1.531, "structure_is_from": "our own calculations"}], "energy_above_that_mixture_meV_per_atom": 25}, "notes_on_the_results": {"notes": ["Through its 6 N, La shares edges with 2 La and 10 Am, and corners with 6 Am. Through its 6 N, Am1 shares edges with 2 La and 10 Am, and corners with 6 La. Through its 6 N, Am2 shares edges with 4 La and 8 Am, and corners with 6 Am (Am–N–Am 175 to 176°).", "The formation energy is relative to double hcp La, distorted double hcp Am (antiferromagnetic in r²SCAN, unlike the real metal) and N₂ molecules.", "The LaN in the mixture lies 12 meV per atom below a measured form, which is in space group Fm-3m (COD 1537959).", "The relaxed crystal is itself among the listed phases, one built by analogy with a form of LaNd₃N₄.", "Spin–orbit coupling's change in the states at the Fermi level is so large that it may come from a sharp peak in the density of states, and is then unreliable."]}, "run_times": {"relaxation_and_ground_state": ["r²SCAN single point, 6 runs (8 atoms, spin-polarised): from 25 s (336 k-points, light settings) to 38 s (80 k-points) on 4 vCPUs, summing to 3.0 min.", "r²SCAN single point, 11 runs (spin-polarised): from 18 s (16 atoms, 192 k-points, light settings) to 1.8 min (16 atoms, 224 k-points, light settings) on 16 vCPUs, summing to 10 min.", "r²SCAN relaxation, 4 runs (spin-polarised): from 2.5 min (8 atoms, 324 k-points, 6 steps) to 17 min (16 atoms, 162 k-points, 10 steps) on 16 vCPUs (Intel Xeon), summing to 42 min.", "r²SCAN single point with band energies, 2 runs (8 atoms, 704 k-points, spin-polarised): 22 s (bands at 8 k-points) and 63 s (bands at 272 k-points) on 16 vCPUs (Intel Xeon).", "r²SCAN single point with density of states (8 atoms, 128 k-points, 1,024-point k-mesh for the density of states, spin-polarised): 21 s on 16 vCPUs (Intel Xeon).", "r²SCAN+SOC single point with density of states (8 atoms, 128 k-points, 1,024-point k-mesh for the density of states): 1.8 min on 16 vCPUs (Intel Xeon).", "Together these used 15 vCPU-hours."]}}